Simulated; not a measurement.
{"formula": "Ni3Zn2Ga", "space_group": "P4/mmm", "property": "Bader charges", "method": {"name": "r²SCAN, with Bader's analysis of the density", "program": "our DFT code", "known_error": "In our tests on over 100 crystals, our DFT code's and VASP's mean charges of an element differed by 0.01 e in the median, and by about 0.3 e at most, in perchlorates, where our DFT code's match a calculation with all the electrons."}, "notes": ["A Bader charge is not an oxidation state: in a salt it's usually smaller, and in an alloy it also counts how the atoms share the space.", "Our own script averages the atoms' charges, and gives any maximum of the density on a bond between two like atoms of a non-metal or metalloid to those atoms.", "Electrons between the atoms, as in an electride, count as an atom's unless the density has a maximum there."], "caution": "The crystal's structure or ground state is in some doubt; see the notes after the results.", "values": {"mean_charges_e": {"Ni": -0.27, "Zn": 0.24, "Ga": 0.34}, "mean_basin_volumes_Å3": {"Ni": 12.0, "Zn": 11.3, "Ga": 11.5}}, "structure": {"cell": {"a": 2.707, "c": 9.578}, "sites": [["Ni", "1a", 0, 0, 0], ["Ni", "2g", 0, 0, 0.3365], ["Zn", "2h", 0.5, 0.5, 0.1654], ["Ga", "1d", 0.5, 0.5, 0.5]], "relaxed_in": "r²SCAN", "starting_structure": "a calculated one from the Alexandria database"}, "ground_state": {"method": "r²SCAN", "program": "our DFT code", "energy_above_hull_meV_per_atom": 14, "magnetic_order": "none"}, "notes_on_the_results": {"notes": ["The remaining notes are on the crystal's structure and ground state.", "Another structure of this formula, one from Alexandria in space group P-3m1, lies 9 meV per atom below the crystal."]}, "run_times": {"this_property": ["Our DFT code, r²SCAN single point with Bader charges (6 atoms, 1,296 k-points): 19 s on 4 vCPUs (AMD EPYC)."]}}